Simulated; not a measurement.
{"formula": "Tb2Ni2In", "space_group": "Cmmm", "property": "surface energy and work function", "of": {"face": "(0 1 0)", "terminations": ["Tb, with Ni at 0.89 Å beneath it as cut", "In, with Tb at 1.96 Å beneath it as cut"]}, "method": {"name": "r²SCAN on a slab", "program": "our DFT code", "known_error": "In our r²SCAN tests, work functions were 0.2 eV too low on average and up to 0.7 (37 faces of 16 crystals), and five elements' mean surface energies within 21% of measurement; compounds' are untested."}, "notes": ["The slab has no spin, so any moment that Ni would take up at the face is left out.", "The surface stress is rough: in our test on one face of a metal, it went from 0.8 to 1.9 N/m with the mesh and the thickness.", "The cut breaks 28.0 Tb–In (3.31 Å) and 7.0 Ni–In (2.85 Å) bonds per nm², for the two new faces together.", "The slab's two sides differ, so its energy and stress are their means, and any pair of numbers is in the order of the terminations.", "The slab is bare and stoichiometric. A learned potential (PET-OMat) chose its cut and starting positions, from which r²SCAN relaxed it, with its middle held. A reconstruction may have been missed, and no other thickness was tried.", "The remaining notes are on the crystal's structure and ground state.", "Tb is calculated as trivalent, with its 4f electrons held in the core, so their moment and levels are left out. Its PAW file is pslibrary's, regenerated with an added f projector that was set by agreement with VASP."], "values": {"mean_surface_energy_J_per_m2": 1.23, "work_function_eV": [2.76, 4.15], "mean_tensile_surface_stress_averaged_over_directions_N_per_m": 0.6, "outer_atoms_move_out_from_slab_middle_A": [{"Tb": -0.06}, {"In": -0.1}]}, "structure": {"cell": {"a": 3.866, "b": 14.235, "c": 3.689}, "sites": [["Tb", "4i", 0, 0.1377, 0], ["Ni", "4j", 0, 0.2998, 0.5], ["In", "2c", 0.5, 0, 0.5]], "relaxed_in": "r²SCAN", "starting_structure": "a calculated one from the Materials Project", "slab": {"atoms": 10, "thickness_A": 14.2, "surface_cell": {"a": 3.69, "b": 3.87, "gamma": 90.0}}}, "ground_state": {"method": "r²SCAN", "program": "our DFT code", "energy_above_hull_meV_per_atom": 0, "magnetic_order_without_4f_moments": "none"}, "notes_on_the_results": {"notes": ["Another cut of this face gives 1.34 J/m²."]}, "run_times": {"this_property": ["The learned potential PET-OMat, first guess at the structure, which DFT may not use (5 atoms): 11 s on 4 vCPUs (AMD EPYC).", "The learned potential PET-OMat, screening and relaxations of candidate slabs, 3 runs (at most 112 atoms): from 29 s (1 face) to 2.5 min (12 faces) on 16 vCPUs, summing to 3.6 min.", "Our DFT code, r²SCAN relaxation in a fixed cell, 2 runs (cell with vacuum): 1.9 min (20 atoms, 50 k-points, 4 steps) and 2.7 min (10 atoms, 100 k-points, 5 steps) on 4 vCPUs.", "Our DFT code, r²SCAN relaxation in a fixed cell, 4 runs (cell with vacuum, 5 steps): from 44 s (20 atoms, 50 k-points) to 70 s (40 atoms, 30 k-points) on 16 vCPUs, summing to 3.6 min.", "Our DFT code, r²SCAN single point, 5 runs: from 51 s (5 atoms, 2,100 k-points) to 4.5 min (10 atoms, 210 k-points, cell with vacuum) on 4 vCPUs, summing to 10 min.", "Our DFT code, r²SCAN single point (10 atoms, 1,050 k-points): 4 s on one H100 GPU.", "Our DFT code, r²SCAN single point, 6 runs: from 17 s (10 atoms, 1,008 k-points) to 2.1 min (40 atoms, 60 k-points, cell with vacuum) on 16 vCPUs, summing to 6.7 min.", "Together these used 4.7 vCPU-hours and 4 s of an H100.", "These runs were for 6 cuts of its faces together."]}}